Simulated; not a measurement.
{"property": "hyperfine couplings of a paramagnetic defect, as ESR and ENDOR would see them", "host": "wurtzite AlN", "formula": "AlN", "defect": "Ge on a site of Al next to Ge on a site of Al", "symbol": "Ge_Al–Ge_Al", "charge": -1, "spin_S": "1/2", "method": "Every coupling is calculated by DFT, and not measured, in the plane-wave PAW program VASP 6.6.1 (a patched build), with the tensors as in Szász, Hornos, Marsman and Gali (Phys. Rev. B 88, 075202). Each is under its method's name: the screened hybrid HSE06; DD-PBE0, an unscreened hybrid with a share of 1/ε∞ = 0.236 of exact exchange (with ε∞ from r²SCAN in our DFT code); the meta-GGA r²SCAN; or the GGA PBEsol. With less exact exchange a trapped carrier tends to spread further. The cell has 160 sites, on r²SCAN's lattice from our DFT code, with the Γ point alone, a cutoff of 400 eV and the PAW files Al_GW, Ge_d_GW and N. The starting structure and the spin came from an earlier search over sites, shapes and spins, in r²SCAN and HSE06 in our DFT code. HSE06 relaxed it at that spin, aiming at forces under 0.05 eV/Å. Each method was then made self-consistent at that one structure and spin, from HSE06's orbitals. To show the one k-point's error, which is probably smaller in the hybrids, PBEsol was also run on a 2×2×2 Monkhorst–Pack mesh. The contact term includes VASP's perturbative term for the core's polarisation at N, which VASP finds with a GGA's potential in every method. It leaves out the frozen core's polarisation at Al and Ge. The calculation is scalar-relativistic, with no spin–orbit coupling, and so has no g shift and no orbital term. It has no vibrations either. Nuclear spins, moments and abundances are from EasySpin's table, after Stone (IAEA INDC(NDS)-0658 and 0650).", "lab_check": "For nuclei other than transition-metal guests' own, the method passed its check against 73 measured couplings of 45 centres: HSE06's median error in a coupling's size was 7%, with 65 within 30%. DD-PBE0's was 7%, r²SCAN's 10% and PBEsol's 19%. HSE06's median error in 16 measured quadrupole couplings' sizes was 8%, and 58 of 71 centres had the point group of their source's model. Signs weren't checked, and many of the measured values were read from abstracts or from others' tables. Another 8 measured centres have no finished calculation.", "known_error": "In tests in HSE06 on a few centres, the largest coupling of the atom with the most spin changed by up to 7% in a cell twice as large (5 centres, in SiC, AlN, Si₃N₄ and HfO₂), by up to 3% with a higher cutoff and finer grids (9 centres), and by under 1% when relaxed further (10). In the first two of those tests, weaker couplings changed by up to 11% and 6%. All of those were at the Γ point. For five more centres in smaller cells of InGaZnO₄, In₂O₃ and ZnO, three of them at a mean-value point, the higher cutoff and finer grids changed none by over 4%. In narrower gaps the spin reaches further, and the errors are larger: for Se⁺ in Si, in PBEsol, 512 sites on a mesh changed the nearest Si's coupling by about 20%, and a weaker one by over a factor of two. Each PAW file was tested on a few small radicals or free ions, against all-electron X2C in PySCF in the same functional, with the coupling's operator by our own code. Each isotope below has VASP's error in a for the worst test with s-like spin, and for the worst with pure p or d spin, whose a comes from polarisation alone, where there was such a test. Those errors are percentages of the all-electron HSE06 value, and a positive one lies on the side away from zero. With p or d spin, much of r²SCAN's and PBEsol's difference from HSE06 in a is this error in the core's treatment, so b and the atoms' spins compare the functionals more fairly. The field gradients weren't tested in that way. Quadrupole couplings of B, Zn, Ga, Ge and In may be somewhat off. Searching 61 defects again, with three times the random moves, found a lower state at 7 of their 183 stable charges (4%).", "definitions": "Couplings are for H = S·A·I, with the state's whole spin S, and include the sign of the isotope's magnetic moment. The isotropic part a is the contact term. The axial part b is half of the dipolar principal value of largest size, so an axial tensor has a + 2b along its axis and a − b across it. At g = 2, 28.0 MHz splits a line by 1 mT. Vzz is the electric field gradient's principal value of largest size, and η is |Vxx − Vyy|/|Vzz|. In the methods other than HSE06, b and Vzz are from the principal values whose axes lie nearest to HSE06's. An atom's spin is the net spin, in electrons, of all the space that is nearer to it than to any other atom, so a vacancy's is shared among its neighbours. The parts by angular momentum are those within its PAW sphere, which misses much of a diffuse orbital and can take in some of a neighbour's. Places are in Å from the defect's middle. They and the axes are in the Cartesian frame of the primitive cell below. A small v is a vacancy.", "notes": ["In the search this charge was never the lowest, at any Fermi level in the gap, so it would be seen only out of equilibrium, as after light or irradiation.", "The quadrupole coupling of Al may be somewhat too small, through its PAW file."], "structure_in_HSE06": {"in_words": "One Ge lies on a 4-fold site of Al, with 3 N at 2.02 to 2.04 Å. One Ge lies on a 4-fold site of Al, with 4 N at 1.88 to 2.01 Å. Those two atoms are 2.81 Å apart. Of the host's other atoms, these have drawn together: Al–N from 3.08 to 1.93 Å.", "atoms_as_element_x_y_z_spin": ["Ge 0.00 -0.81 -1.15 0.09", "Ge 0.00 0.81 1.15 0.28", "N 0.00 -1.02 1.59 0.12", "N 0.00 1.04 3.14 0.00", "N 1.62 1.87 0.62 0.11", "N -1.63 1.88 0.63 0.11", "N 0.00 1.02 -2.00 0.01", "N -1.60 -1.76 -1.96 0.04", "N 1.61 -1.77 -1.96 0.04"]}, "spin_on_all_atoms_by_element": {"HSE06": {"Al": 0.13, "Ge": 0.38, "N": 0.49}, "DD-PBE0": {"Al": 0.13, "Ge": 0.37, "N": 0.49}, "r²SCAN": {"Al": 0.12, "Ge": 0.37, "N": 0.51}, "PBEsol": {"Al": 0.16, "Ge": 0.34, "N": 0.5}, "PBEsol on the mesh": {"Al": 0.15, "Ge": 0.35, "N": 0.5}}, "isotopes": {"⁷³Ge": {"I": "9/2", "γ/2π_MHz/T": -1.49, "Q_barn": -0.19, "natural_abundance_percent": 7.73, "tests_on_radicals": {"with s-like spin": {"all_electron_a_in_HSE06_MHz": -209, "VASP's_error_percent": {"HSE06": -3, "r²SCAN": -4, "PBEsol": 0}}, "with pure p spin": {"all_electron_a_in_HSE06_MHz": -60.2, "VASP's_error_percent": {"HSE06": -12, "r²SCAN": -18, "PBEsol": 1}}, "VASP's_error_in_b_in_HSE06_percent": -1}}, "¹⁴N": {"I": "1", "γ/2π_MHz/T": 3.078, "Q_barn": 0.02044, "natural_abundance_percent": 99.632, "tests_on_radicals": {"with s-like spin": {"all_electron_a_in_HSE06_MHz": 127, "VASP's_error_percent": {"HSE06": 2, "r²SCAN": 13, "PBEsol": 5}}, "with pure p spin": {"all_electron_a_in_HSE06_MHz": 26.2, "VASP's_error_percent": {"HSE06": 6, "r²SCAN": 67, "PBEsol": 22}}, "VASP's_error_in_b_in_HSE06_percent": 3}}, "²⁷Al": {"I": "5/2", "γ/2π_MHz/T": 11.103, "Q_barn": 0.1466, "natural_abundance_percent": 100.0, "tests_on_radicals": {"with s-like spin": {"all_electron_a_in_HSE06_MHz": 640, "VASP's_error_percent": {"HSE06": -1, "r²SCAN": -5, "PBEsol": 0}}, "with pure p spin": {"all_electron_a_in_HSE06_MHz": -118, "VASP's_error_percent": {"HSE06": 4, "r²SCAN": 11, "PBEsol": -4}}, "VASP's_error_in_b_in_HSE06_percent": 0}}}, "about_the_shells": "No symmetry was imposed on the runs. The approximate point group has those of the crystal's operations that keep the nearby atoms within 0.07 Å (0.2 Å in a flexible network, if its bonds match), and the main spins and their couplings within 15%, in HSE06 or on a mesh if one was run. Spins and tensors are averaged over it, since the supercell and its k-point often have less symmetry than the defect. Where they split like nuclei by more than that, the group found is too low. A shell is the nuclei of one element that lie about as far from the defect's middle and whose principal values match within about 5% of the largest, by symmetry or by chance. Its values are their mean, and its place, neighbours and axis are those of one of them. Only the defect's own atoms, those with the most spin and the most strongly coupled are given, and none that lies nearly as close to the defect's image in the next cell. The values are for one frozen structure, whose spin can be gathered on fewer atoms than ESR finds. A real centre that hops or tunnels between like distortions shows their average, and one on another of the host's sites may differ.", "approximate_point_group": "Cs", "shells": [{"nucleus": "⁷³Ge", "count": 1, "role": "the defect's own and the one with the most spin in HSE06", "place_Å": "0.00 0.81 1.15", "neighbours": "4 N at 1.88 to 2.01 Å", "spin_on_each_atom": {"HSE06": 0.282, "DD-PBE0": 0.281, "r²SCAN": 0.284, "PBEsol": 0.253, "PBEsol on the mesh": 0.258}, "spin_in_its_sphere_in_HSE06": {"s": 0.164, "p": 0.055, "d": 0.012}, "isotropic_a_MHz": {"HSE06": -615, "DD-PBE0": -616, "r²SCAN": -611, "PBEsol": -591, "PBEsol on the mesh": -586}, "axial_b_MHz": {"HSE06": -9.03, "DD-PBE0": -8.96, "r²SCAN": -9.1, "PBEsol": -6.28, "PBEsol on the mesh": -6.65}, "principal_values_in_HSE06_MHz": [-633, -606, -606], "axis_of_b_in_HSE06": "0.00 0.14 0.99", "quadrupole_coupling_eQVzz/h_MHz": {"HSE06": -35.1, "DD-PBE0": -35.0, "r²SCAN": -33.6, "PBEsol": -29.4, "PBEsol on the mesh": -31.0}, "η_in_HSE06": 0.52}, {"nucleus": "⁷³Ge", "count": 1, "role": "the defect's own", "place_Å": "0.00 -0.81 -1.15", "from_the_nearest_atom_with_the_most_spin_Å": 2.81, "neighbours": "3 N at 2.02 to 2.04 Å", "spin_on_each_atom": {"HSE06": 0.094, "DD-PBE0": 0.094, "r²SCAN": 0.09, "PBEsol": 0.089, "PBEsol on the mesh": 0.091}, "spin_in_its_sphere_in_HSE06": {"s": 0.026, "p": 0.013, "d": 0.008}, "isotropic_a_MHz": {"HSE06": -97.8, "DD-PBE0": -97.8, "r²SCAN": -92.4, "PBEsol": -92.9, "PBEsol on the mesh": -86.4}, "axial_b_MHz": {"HSE06": -4.5, "DD-PBE0": -4.43, "r²SCAN": -4.69, "PBEsol": -2.85, "PBEsol on the mesh": -2.92}, "principal_values_in_HSE06_MHz": [-107, -94.6, -92.0], "axis_of_b_in_HSE06": "0.00 0.87 -0.49", "quadrupole_coupling_eQVzz/h_MHz": {"HSE06": 46.6, "DD-PBE0": 46.4, "r²SCAN": 43.7, "PBEsol": 38.0, "PBEsol on the mesh": 39.4}, "η_in_HSE06": 0.48}, {"nucleus": "¹⁴N", "count": 2, "place_Å": "1.62 1.87 0.62", "from_the_nearest_atom_with_the_most_spin_Å": 2.01, "neighbours": "3 Al at 1.87 to 1.91 Å and 1 Ge at 2.01 Å", "spin_on_each_atom": {"HSE06": 0.113, "DD-PBE0": 0.113, "r²SCAN": 0.115, "PBEsol": 0.107, "PBEsol on the mesh": 0.108}, "spin_in_its_sphere_in_HSE06": {"s": 0.021, "p": 0.061}, "isotropic_a_MHz": {"HSE06": 63.3, "DD-PBE0": 63.5, "r²SCAN": 65.8, "PBEsol": 62.1, "PBEsol on the mesh": 57.3}, "core's_part_of_a_in_HSE06_MHz": -3.57, "axial_b_MHz": {"HSE06": 4.64, "DD-PBE0": 4.67, "r²SCAN": 4.77, "PBEsol": 4.18, "PBEsol on the mesh": 4.34}, "principal_values_in_HSE06_MHz": [72.6, 58.8, 58.6], "axis_of_b_in_HSE06": "0.79 0.62 -0.05", "quadrupole_coupling_eQVzz/h_MHz": {"HSE06": 1.38, "DD-PBE0": 1.37, "r²SCAN": 1.4, "PBEsol": 1.38, "PBEsol on the mesh": 1.37}, "η_in_HSE06": 0.14}, {"nucleus": "¹⁴N", "count": 1, "place_Å": "0.00 -1.02 1.59", "from_the_nearest_atom_with_the_most_spin_Å": 1.88, "neighbours": "3 Al at 1.81 to 1.93 Å and 1 Ge at 1.88 Å", "spin_on_each_atom": {"HSE06": 0.117, "DD-PBE0": 0.117, "r²SCAN": 0.12, "PBEsol": 0.11, "PBEsol on the mesh": 0.114}, "spin_in_its_sphere_in_HSE06": {"s": 0.008, "p": 0.069}, "isotropic_a_MHz": {"HSE06": 19.9, "DD-PBE0": 19.9, "r²SCAN": 23.9, "PBEsol": 17.8, "PBEsol on the mesh": 17.0}, "core's_part_of_a_in_HSE06_MHz": -5.17, "axial_b_MHz": {"HSE06": 5.42, "DD-PBE0": 5.46, "r²SCAN": 5.56, "PBEsol": 4.9, "PBEsol on the mesh": 5.17}, "principal_values_in_HSE06_MHz": [30.8, 15.0, 14.0], "axis_of_b_in_HSE06": "0.00 0.96 -0.28", "quadrupole_coupling_eQVzz/h_MHz": {"HSE06": -2.21, "DD-PBE0": -2.21, "r²SCAN": -2.17, "PBEsol": -2.03, "PBEsol on the mesh": -2.09}, "η_in_HSE06": 0.75}, {"nucleus": "¹⁴N", "count": 2, "place_Å": "-1.60 -1.76 -1.96", "from_the_nearest_atom_with_the_most_spin_Å": 4.34, "neighbours": "3 Al at 1.86 to 1.89 Å and 1 Ge at 2.03 Å", "spin_on_each_atom": {"HSE06": 0.041, "DD-PBE0": 0.04, "r²SCAN": 0.042, "PBEsol": 0.035, "PBEsol on the mesh": 0.036}, "spin_in_its_sphere_in_HSE06": {"s": 0.006, "p": 0.024}, "isotropic_a_MHz": {"HSE06": 18.9, "DD-PBE0": 18.8, "r²SCAN": 19.6, "PBEsol": 13.9, "PBEsol on the mesh": 16.2}, "core's_part_of_a_in_HSE06_MHz": -1.47, "axial_b_MHz": {"HSE06": 1.85, "DD-PBE0": 1.85, "r²SCAN": 1.93, "PBEsol": 1.58, "PBEsol on the mesh": 1.55}, "principal_values_in_HSE06_MHz": [22.6, 17.1, 17.0], "axis_of_b_in_HSE06": "0.79 0.17 0.59", "quadrupole_coupling_eQVzz/h_MHz": {"HSE06": 1.18, "DD-PBE0": 1.18, "r²SCAN": 1.21, "PBEsol": 1.17, "PBEsol on the mesh": 1.16}, "η_in_HSE06": 0.1}, {"nucleus": "²⁷Al", "count": 1, "place_Å": "0.00 0.95 -3.85", "from_the_nearest_atom_with_the_most_spin_Å": 5.0, "neighbours": "4 N at 1.85 to 1.89 Å", "spin_on_each_atom": {"HSE06": 0.003, "DD-PBE0": 0.003, "r²SCAN": 0.003, "PBEsol": 0.003, "PBEsol on the mesh": 0.003}, "spin_in_its_sphere_in_HSE06": {"s": 0.001, "p": 0.001}, "isotropic_a_MHz": {"HSE06": 13.4, "DD-PBE0": 13.4, "r²SCAN": 14.0, "PBEsol": 15.1, "PBEsol on the mesh": 12.4}, "axial_b_MHz": {"HSE06": 0.73, "DD-PBE0": 0.73, "r²SCAN": 0.74, "PBEsol": 0.61, "PBEsol on the mesh": 0.72}, "principal_values_in_HSE06_MHz": [14.9, 12.8, 12.6], "axis_of_b_in_HSE06": "0.00 -0.13 0.99", "quadrupole_coupling_eQVzz/h_MHz": {"HSE06": 1.46, "DD-PBE0": 1.46, "r²SCAN": 1.42, "PBEsol": 1.45, "PBEsol on the mesh": 1.33}, "η_in_HSE06": 0.8}, {"nucleus": "²⁷Al", "count": 2, "place_Å": "1.56 3.65 1.22", "from_the_nearest_atom_with_the_most_spin_Å": 3.24, "neighbours": "4 N at 1.87 to 1.89 Å", "spin_on_each_atom": {"HSE06": 0.012, "DD-PBE0": 0.012, "r²SCAN": 0.012, "PBEsol": 0.013, "PBEsol on the mesh": 0.013}, "spin_in_its_sphere_in_HSE06": {"s": 0.001, "p": 0.003, "d": 0.002}, "isotropic_a_MHz": {"HSE06": 10.1, "DD-PBE0": 10.3, "r²SCAN": 10.7, "PBEsol": 11.8, "PBEsol on the mesh": 12.1}, "axial_b_MHz": {"HSE06": 1.59, "DD-PBE0": 1.59, "r²SCAN": 1.6, "PBEsol": 1.53, "PBEsol on the mesh": 1.57}, "principal_values_in_HSE06_MHz": [13.3, 8.71, 8.4], "axis_of_b_in_HSE06": "-0.60 0.74 0.31", "quadrupole_coupling_eQVzz/h_MHz": {"HSE06": 1.67, "DD-PBE0": 1.68, "r²SCAN": 1.66, "PBEsol": 1.61, "PBEsol on the mesh": 1.6}, "η_in_HSE06": 0.79}, {"nucleus": "²⁷Al", "count": 2, "place_Å": "-3.16 -0.86 3.76", "from_the_nearest_atom_with_the_most_spin_Å": 4.42, "neighbours": "4 N at 1.82 to 1.90 Å", "spin_on_each_atom": {"HSE06": 0.001, "DD-PBE0": 0.001, "r²SCAN": 0.001, "PBEsol": 0.002, "PBEsol on the mesh": 0.002}, "spin_in_its_sphere_in_HSE06": {"s": 0.001}, "isotropic_a_MHz": {"HSE06": 6.34, "DD-PBE0": 6.4, "r²SCAN": 6.88, "PBEsol": 9.12, "PBEsol on the mesh": 7.77}, "axial_b_MHz": {"HSE06": 0.18, "DD-PBE0": 0.18, "r²SCAN": 0.18, "PBEsol": 0.18, "PBEsol on the mesh": 0.2}, "principal_values_in_HSE06_MHz": [6.7, 6.26, 6.05], "axis_of_b_in_HSE06": "0.87 -0.12 -0.48", "quadrupole_coupling_eQVzz/h_MHz": {"HSE06": -4.07, "DD-PBE0": -4.08, "r²SCAN": -3.95, "PBEsol": -3.89, "PBEsol on the mesh": -3.91}, "η_in_HSE06": 0.45}], "agreement_between_methods": {"about": "Each is against HSE06. The overlap is 1 − Σ|s − s′|/Σ(|s| + |s′|) over all atoms, and is 1 where their spins are the same. The counts and the mean are over the shells above that have a principal value of 5 MHz or more in HSE06, and the mean is of the changes' sizes, in the principal value whose axis lies nearest to that of HSE06's largest. DD-PBE0 has nearly HSE06's share of exact exchange in this host, so their agreement is little test.", "DD-PBE0": {"overlap_of_the_atoms'_spins": 1.0, "shells_with_the_same_sign_of_a": "8 of 8", "same_strongest_shell": true, "mean_change_in_the_largest_principal_value_percent": 0}, "r²SCAN": {"overlap_of_the_atoms'_spins": 0.98, "shells_with_the_same_sign_of_a": "8 of 8", "same_strongest_shell": true, "mean_change_in_the_largest_principal_value_percent": 5}, "PBEsol": {"overlap_of_the_atoms'_spins": 0.94, "shells_with_the_same_sign_of_a": "8 of 8", "same_strongest_shell": true, "mean_change_in_the_largest_principal_value_percent": 14}}, "host_crystal": {"space_group": "P6_3mc", "primitive_cell_Å": ["3.1071 0.0000 0.0000", "-1.5536 2.6908 0.0000", "0.0000 0.0000 4.9789"], "supercell_matrix": [[-4, 0, 0], [1, -2, 2], [2, 5, 0]], "nearest_image_Å": 12.4}, "run_times": ["a rough start in PBEsol or PBEsol+U, an HSE06 relaxation, and the couplings in HSE06 and then in the three other methods, and in PBEsol on a mesh, in VASP (160 atoms): 3,057 s on 16 vCPUs (Intel Xeon)."]}